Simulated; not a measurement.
{"formula": "Nb3Te", "space_group": "Pm-3n", "property": "surface energy and work function", "of": {"face": "(1 1 0)", "termination": "half a plane of Te, with Nb at 0.93 Å beneath it as cut"}, "method": {"name": "r²SCAN on a slab", "program": "dft", "known_error": "In our r²SCAN tests, work functions were 0.2 eV too low on average and up to 0.7 (37 faces of 16 crystals), and five elements' mean surface energies within 21% of measurement; compounds' are untested."}, "notes": ["The surface stress is rough: in our test on one face of a metal, it went from 0.8 to 1.9 N/m with the mesh and the thickness.", "The cut leaves half of one plane on each side, and a face that ends in a whole plane can have very different values.", "The slab is bare and stoichiometric. A learned potential (PET-OMat) chose its cut and starting positions, from which r²SCAN relaxed it. A reconstruction may have been missed, and no other thickness was tried.", "The values leave out spin–orbit coupling.", "The remaining notes are on the crystal's structure and ground state.", "The measured crystal that matches it was made under high pressure, and may be only metastable at normal pressure."], "values": {"surface_energy_J_per_m2": 1.59, "work_function_eV": 3.91, "tensile_surface_stress_averaged_over_directions_N_per_m": 2.5, "outer_atoms_move_out_from_slab_middle_A": {"Te": 0.0}}, "structure": {"cell": {"a": 5.269}, "sites": [["Nb", "6c", 0.25, 0, 0.5], ["Te", "2a", 0, 0, 0]], "relaxed_in": "r²SCAN", "starting_structure": "a measured one from the Crystallography Open Database", "slab": {"atoms": 24, "thickness_A": 11.2, "surface_cell": {"a": 5.27, "b": 7.45, "gamma": 90.0}}}, "ground_state": {"method": "r²SCAN", "program": "dft", "energy_above_hull_meV_per_atom": 29, "magnetic_order": "none"}, "notes_on_the_results": {"notes": ["The cut breaks 30.6 Nb–Te (2.95 Å) and 25.5 Nb–Nb (2.63 to 3.23 Å) bonds per nm², for the two new faces together.", "Another cut of this face gives 1.64 J/m², as the mean of its two sides."]}, "run_times": {"this_property": ["The learned potential PET-OMat, first guess at the structure, which DFT may not use (8 atoms): 7 s on 4 vCPUs (Intel Xeon).", "The learned potential PET-OMat, screening and relaxations of candidate slabs, 3 runs (at most 112 atoms): from 36 s (1 face) to 2.0 min (8 faces) on 16 vCPUs (AMD EPYC), summing to 3.5 min.", "r²SCAN relaxation in a fixed cell, 7 runs (cell with vacuum): from 87 s (24 atoms, 35 k-points, 5 steps) to 18 min (64 atoms, 15 k-points, 6 steps) on 16 vCPUs, summing to 48 min.", "r²SCAN single point, 9 runs: from 31 s (16 atoms, 832 k-points) to 9.9 min (64 atoms, 40 k-points, cell with vacuum) on 16 vCPUs, summing to 29 min.", "r²SCAN single point, 3 runs (8 atoms): from 13 s (1,573 k-points) to 39 s (1,584 k-points) on 4 vCPUs (AMD EPYC), summing to 86 s.", "Together these used 22 vCPU-hours.", "These runs were for 7 cuts of its faces together."]}}